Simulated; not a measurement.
{"formula": "LaY3Ru", "space_group": "P-1", "property": "plasma frequency and Fermi velocity", "method": {"name": "r²SCAN", "program": "The DFT code and BoltzTraP2 26.3.1", "known_error": "In our tests on 28 metals, its plasma frequencies missed the measured ones by 13% in the median and were mostly too high, most of all in the magnets Fe and FeSn, at 1.7 and 2.6 times the measured."}, "notes": ["BoltzTraP2 interpolated the bands from 4006 irreducible k-points. The sums over the Fermi surface are at 300 K, without spin–orbit coupling. The plasma frequency is Drude's, unscreened. All electrons are taken to have one mean free path λ, which isn't calculated. Correlations that make electrons heavier are left out.", "These are the figures of the magnetic order that is given, and can change much with that order."], "values": {"plasma_frequency_eV": 1.51, "rms_fermi_velocity_1e5_m_per_s": 1.78, "resistivity_times_mean_free_path_1e-16_ohm_m2": 41.8, "lowest_plasma_frequency_eV": 1.35, "highest_plasma_frequency_eV": 1.69, "resistivity_times_mean_free_path_along_best_axis_1e-16_ohm_m2": 33.8, "resistivity_times_mean_free_path_along_worst_axis_1e-16_ohm_m2": 51.5}, "structure": {"cell": {"a": 6.934, "b": 7.257, "c": 7.322, "alpha": 63.9, "beta": 89.24, "gamma": 71.23}, "sites": [["La", "2i", 0.22, 0.2594, 0.4189], ["Y", "2i", 0.1822, 0.7959, 0.8958], ["Y", "2i", 0.2823, 0.7409, 0.3931], ["Y", "2i", 0.3067, 0.2735, 0.9373], ["Ru", "2i", 0.47, 0.4409, 0.2259]], "relaxed_in": "r²SCAN", "starting_structure": "a calculated one from the Alexandria database"}, "ground_state": {"method": "r²SCAN", "program": "dft", "energy_above_hull_meV_per_atom": 55, "magnetic_order": "antiferromagnetic"}, "notes_on_the_results": {"notes": ["The plasma frequency is 1.69 eV at 12° from [11−1], 1.48 at 6° from [1−11] and 1.35 at 14° from [011], with a root mean square of 1.51. On their own k-mesh, these sums have 0.85 states per eV and atom at the Fermi level.", "The resistivity times λ is 33.8 × 10⁻¹⁶ Ω m² at 10° from [11−1], 43.8 at 8° from [1−11] and 51.5 at 17° from [011], with a harmonic mean of 41.8.", "The remaining notes are on the crystal's structure and ground state.", "Each spin is spread over several atoms or lies between them. The spin density's absolute value adds up to 1.16 μB per formula unit, and the moments within atomic spheres, without their signs, to 0.25. The state that counts as parallel spins has a net moment of 0.44 μB per formula unit, though part of that state's own spin density is opposed, so that its absolute value adds up to 0.67. DFT often gives a metal weak moments that the real one lacks, so this one's may not be real."]}, "run_times": {"this_property": ["r²SCAN single point with band energies, 22 runs (20 atoms, 168 k-points, spin-polarised): from 3.3 min (bands at 360 k-points) to 9.2 min (bands at 361 k-points) on 16 vCPUs (Intel Xeon), summing to 2.1 h.", "BoltzTraP2, band interpolation and Boltzmann transport, 4 runs (20 atoms, 26 bands): from 7 s (71 irreducible k-points) to 22 s (1,442 irreducible k-points) on 4 vCPUs (Intel Xeon), summing to 45 s.", "BoltzTraP2, band interpolation and Boltzmann transport (20 atoms, 26 bands, 4,006 irreducible k-points): 50 s on 32 vCPUs (AMD EPYC).", "Together these used 34 vCPU-hours."]}}